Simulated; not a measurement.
{"formula": "TaCoRuAl", "space_group": "F-43m", "property": "magnetic ground state among collinear orders", "method": {"name": "r²SCAN", "program": "dft", "known_error": "On metals of V to Ni other than oxides and halides in our tests, it told rightly whether a magnet has a net moment or is an antiferromagnet in 82 of 96, made strong magnets' net moments 14% too large on average, and gave moments to 13 of 22 that have no magnetic order. Its competing phases and elements may have used any of our builds. Put on one zero, their energies agreed within 0.13 meV per atom in nine of ten, but about one magnetic run in fifty ended in another state."}, "notes": ["The moments are spins alone, and a site's is that within a sphere whose radius is about 0.4 of its atom's shortest bond.", "The values with spin–orbit coupling rest on a further run, with no atom moved and the spins started along c. All the others leave it out.", "r²SCAN puts the magnetic metals Cr, Fe and Co too low in energy beside many of their compounds, so one that has been made can seem unstable, most of all where that element is among its competing phases.", "Plain r²SCAN's moments in the antiferromagnetic metals that we tested were about right where the measured ones are large, but 1 to 2 μB too high where those are about 2 μB or less. Plain r²SCAN also gives moments, small or large, to many metals that have no magnetic order."], "caution": "Some of these results are doubtful; see the notes after them.", "structure": {"cell": {"a": 6.06}, "sites": [["Ta", "4a", 0, 0, 0], ["Co", "4c", 0.25, 0.25, 0.25], ["Ru", "4d", 0.75, 0.75, 0.75], ["Al", "4b", 0.5, 0.5, 0.5]], "relaxed_in": "r²SCAN", "starting_structure": "a calculated one from the Open Quantum Materials Database"}, "values": {"magnetic_order": "antiferromagnetic", "kind_of_order_is_decided_in_this_method": true, "net_moment_μB_per_formula_unit": 0.0, "site_moments_μB": {"Co": [1.35, -1.35], "Ru": [0.13, -0.13]}, "with_spin_orbit": {"sizes_of_spin_moments_μB": {"Co": 1.35}}, "without_it_on_the_same_k_points": {"sizes_of_spin_moments_μB": {"Co": 1.35}}, "list_of_orders": [{"order": "the ground state's order (spins opposed in 2/3 of the Co–Co pairs at 4.28 Å and none at 6.06 Å)", "energy_meV_per_magnetic_atom": -36}, {"order": "parallel spins", "energy_meV_per_magnetic_atom": 0}, {"order": "spins opposed in 2/3 of the Co–Co pairs at 4.28 Å and 1/3 at 6.06 Å", "energy_meV_per_magnetic_atom": 29}, {"order": "spins opposed in half of the Co–Co pairs at 4.28 Å and all at 6.06 Å", "energy_meV_per_magnetic_atom": 206}]}, "ground_state": {"method": "r²SCAN", "program": "dft", "energy_above_hull_meV_per_atom": 73}, "notes_on_the_results": {"notes": ["By their coarse meshes of k-points, the list's energies can be several meV off.", "Spins are opposed in 2/3 of the Co–Co pairs at 4.28 Å and in none at 6.06 Å. The spins form alternating (100) layers, 3.0 Å apart.", "This is the lowest state found from five collinear starts. The list's distances and energies, per Co, are from rougher runs with fewer k-points, on the structure relaxed from parallel spins. With the full k-points, and relaxed only where that promised a gain, this state lies 36 meV per Co below parallel spins. Relaxing this order promised next to no gain, so its structure is the one to which the parallel start relaxed. The list leaves out the state without moments, which lies at +317."]}}